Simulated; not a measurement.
{"formula": "YAgTe2O8", "space_group": "I-4", "property": "effective masses", "method": {"name": "r²SCAN without spin–orbit coupling or phonons, as the bare bands' conductivity masses, averaged over each edge's carriers at 300 K", "program": "The DFT code and BoltzTraP2 26.3.1"}, "notes": ["A carrier's mass is the harmonic mean over directions.", "The distance to the next band is the least at one k-point, among the states within 0.1 eV of the edge.", "Spin–orbit coupling on its heavy atoms can change the masses markedly.", "Coordinates of k are in the reciprocal axes of the conventional cell.", "The remaining notes are on the crystal's structure and ground state.", "r²SCAN puts Cu's and Ag's filled d levels too high, so such a compound's gap is typically 0.8 to 1.5 eV too narrow, and can close."], "caution": "Some of these results are doubtful; see the notes after them.", "values": {"electron_mass_mₑ": 0.4, "electron_masses_by_direction_mₑ": {"in the ab plane": 0.39, "along c": 0.41}, "electron_density_of_states_mass_mₑ": 0.39, "effective_density_of_conduction_states_at_300_K_per_cm3": 6e+18, "conduction_bottom_at": "Γ", "distance_to_the_next_conduction_band_eV": 2.2, "hole_mass_mₑ": 4.7, "hole_masses_by_direction_mₑ": {"in the ab plane": 3.4, "along c": 19}, "hole_density_of_states_mass_mₑ": 11, "effective_density_of_valence_states_at_300_K_per_cm3": 8.6e+20, "valence_top_at": "near k = (0.09, 0.45, 0)", "distance_to_the_next_valence_band_eV": 0.18}, "structure": {"cell": {"a": 5.269, "c": 11.385}, "sites": [["Ag", "2a", 0, 0, 0], ["Y", "2c", 0, 0.5, 0.25], ["Te", "2b", 0, 0, 0.5], ["Te", "2d", 0, 0.5, 0.75], ["O", "8g", 0.1568, 0.2462, 0.4113], ["O", "8g", 0.1779, 0.7422, 0.831]], "relaxed_in": "r²SCAN", "starting_structure": "a calculated one from the Alexandria database"}, "ground_state": {"method": "r²SCAN", "program": "dft", "energy_above_hull_meV_per_atom": 75, "magnetic_order": "none"}, "notes_on_the_results": {"notes": ["The gap of these bands, 0.90 eV, is well under HSE06's with spin–orbit coupling, 2.02, so their edges may be other states than the real ones, or have other shapes."], "on_the_method": {"known_error": "We have no test on bands as narrow as its holes', whose masses depend strongly on the functional, and whose real carriers often hop as small polarons."}}, "run_times": {"this_property": ["r²SCAN single point with band energies, 4 runs (12 atoms, 144 k-points): from 11 s (bands at 1 k-point) to 21 s (bands at 78 k-points) on 4 vCPUs (AMD EPYC), summing to 64 s.", "r²SCAN single point with band energies, 3 runs (12 atoms, 144 k-points): from 13 s to 22 s (both of those: bands at 320 k-points) on 16 vCPUs (AMD EPYC), summing to 54 s.", "BoltzTraP2, band interpolation and Boltzmann transport (12 atoms, 5 bands, 413 irreducible k-points): 19 s on 4 vCPUs (AMD EPYC).", "Together these used 20 vCPU-minutes."]}}